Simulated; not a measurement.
{"formula": "Ba2NbVO6", "space_group": "I4/mmm", "property": "lattice thermal conductivity", "of": {"temperature_K": 600}, "method": {"name": "the phonons' Boltzmann equation with three-phonon, four-phonon and isotope scattering but none by spins, and wave-like tunnelling between branches, on forces from r²SCAN+U", "program": "The DFT code, phono3py 4.13 and FourPhonon 1.3, with our own scripts for the force constants", "known_error": "Our test against measurement left out runs that failed such a check."}, "notes": ["Nb and V are ordered here on sites with like surroundings, over which a real sample may mix them at random. The conductivity is the ordered model's. Scattering by disorder is left out, so the disordered alloy's may be several times lower, above all where it mixes unlike masses.", "The forces are those of the antiferromagnetic state that was calculated, at 0 K. Heat that the spins carry is left out, and so is their scattering of phonons. That scattering would lower the lattice's part, above all where the spins are disordered. In our test at 300 K, MnF₂, MnO and MnTe, and NiO and Fe₂O₃ with a U, came out at 0.7 to 1.4 times their measured conductivities, but Cr₂O₃ at 3.4 times.", "Wavevectors q are in the reciprocal axes of the conventional cell.", "The remaining notes are on the crystal's structure and ground state.", "In our tests on oxides, the gap in r²SCAN with a U missed measured ones by 0.5 eV on average, and was about as often too wide as too narrow.", "r²SCAN+U can choose the wrong magnetic order, or give one to a crystal that really has none."], "caution": "Some of these results are doubtful; see the notes after them.", "values": {"conductivity_W_per_m_K": null}, "structure": {"cell": {"a": 5.687, "c": 8.216}, "sites": [["Ba", "4d", 0, 0.5, 0.25], ["Nb", "2a", 0, 0, 0], ["V", "2b", 0, 0, 0.5], ["O", "4e", 0, 0, 0.2429], ["O", "8h", 0.2498, 0.2498, 0]], "relaxed_in": "r²SCAN+U (U = 1 eV on V)", "starting_structure": "a calculated one from the Materials Project"}, "ground_state": {"method": "r²SCAN+U", "program": "dft", "energy_above_hull_meV_per_atom": 0, "magnetic_order": "antiferromagnetic"}, "notes_on_the_results": {"notes": ["Those differ slightly, which adds to the error of any difference between the runs, and can by itself fail a check.", "The conductivity isn't settled, since the fitted force constants miss the harmonic forces by 8.0%, where the limit is 5%. That is a failure of the fit, which in a magnet or a metal can come of the electrons changing their state as the atoms move.", "The fitted force constants miss the cubic forces by 42.7%, where the limit is 25%. That is a failure of the fit, which in a magnet or a metal can come of the electrons changing their state as the atoms move. The solution itself came to 3.90 W/(m K), as a mean over directions. That and the figures below may be far off, and count as no values. The force constants were fitted to the forces in 44 randomly displaced supercells, with Born charges found by perturbation theory with PBEsol+U, on the crystal as relaxed in that, with a U of 2.4 eV on V.", "By direction, the solution came to 4.06 W/(m K) in the plane of a and b, and 3.59 along c.", "The heat capacity is 2.95 MJ/(m³ K). In displacements as large as classical thermal motion's, the cubic forces are 22% of the harmonic ones. The strongest bonds set that figure, which says little of a loosely held atom. Over all the modes, most of which carry little heat, the phonons' widths are on average 4.6% of their frequencies. Four-phonon collisions make 9% of the scattering of those that carry the heat.", "Half of the heat is carried by phonons below 71 cm⁻¹, and nine tenths below 290, in a spectrum that reaches 753. Half is carried by free paths of over 16 nm, in modes that hold 0.77% of the heat capacity. Half is carried by phonons that are faster than 3.1 km/s, and half by those that live longer than 5.0 ps. These medians follow whichever modes still carry the heat, so more scattering can raise them.", "By frequency, in steps of 50 cm⁻¹ from zero, the shares of the heat are 30, 34, 5, 10, 6, 5, 4 and 2%, with 3% above 400. By branch, counted from the lowest at each wavevector, the first 6 carry 18, 23, 25, 1, 1 and 1%, and the other 24 together 30%.", "These are the 8 modes with the largest shares of the heat on this mesh of 810 wavevectors, each with its number of equivalent wavevectors, its frequency, speed and lifetime, and their joint share: branch 3 at q = (1/9, 0, 1/5), ×8, 65 cm⁻¹, 5.9 km/s, 12 ps, 6.7%; branch 3 at q = (1/9, 0, 0), ×4, 45 cm⁻¹, 6.7 km/s, 16 ps, 5.5%; branch 2 at q = (1/9, 0, 0), ×4, 26 cm⁻¹, 3.9 km/s, 28 ps, 3.3%; branch 3 at q = (0, 0, 1/5), ×2, 45 cm⁻¹, 5.3 km/s, 22 ps, 3.2%; branch 2 at q = (1/9, 1/9, 1/5), ×8, 47 cm⁻¹, 3.4 km/s, 17 ps, 2.6%; branch 3 at q = (1/9, 1/9, 1/5), ×8, 77 cm⁻¹, 5.4 km/s, 6.6 ps, 2.6%; branch 2 at q = (1/9, 0, 1/5), ×8, 40 cm⁻¹, 3.5 km/s, 13 ps, 2.5%; branch 1 at q = (1/9, 0, 1/5), ×8, 36 cm⁻¹, 3.1 km/s, 15 ps, 2.4%. The modes nearest Γ also stand for the longer waves that the mesh misses, so their shares, and those of the lowest frequencies, depend on the mesh.", "It would be 8% higher without four-phonon scattering, the same with one isotope of each element, and the same by relaxation times, which treat every collision as resisting the flow. Tunnelling between modes gives 16% of it, or 0.61 W/(m K), which is left out of the shares of the heat above. Our own correction for the longest sound waves, which phono3py's mesh samples poorly, gives 12% of the conductivity. In grains of 100 nm, whose walls scatter every phonon, it is 3.12 W/(m K), or 80% as much. That includes 0.62 W/(m K) of tunnelling, which was calculated again with the walls' scattering added to the modes' widths. Of the heat in those grains, tunnelling aside, half is carried below 91 cm⁻¹ and nine tenths below 320, and the lowest three branches carry 56%. With tunnelling, the conductivity within such a grain is 3.31 W/(m K) along a, 3.31 along b and 2.76 along c. Tunnelling isn't calculated again for the mean values without four-phonon scattering and with one isotope of each element, but is held at 0.61 W/(m K).", "By the fitted force constants, the lowest optical mode at Γ is 125 cm⁻¹, moving the atoms mostly along c, with 100% of its kinetic energy on Ba; and the lowest mode of the waves that double the cell, at q = (1/2, 0, 1/2), is 90 cm⁻¹, with 80% of its kinetic energy on Ba and 12% on Nb. A mode can be low because its atoms are heavy, so these shares needn't show which atom is held most loosely.", "At 600 K its phonons are strongly damped. Heat then also shifts their frequencies, which is left out, and can change the value by a third or more.", "A separate calculation of its harmonic spectrum, by frozen waves, found no imaginary mode at its own wavevectors.", "The remaining notes are on the crystal's structure and ground state.", "The lowest calculated mixture of competing phases rests on the fitted energy of V, with which that metal's compounds are usually off by 0.1 eV for each of its atoms, and seldom by over 0.3. Alloys and other metal-rich compounds of V are left out in r²SCAN+U, and one of them might lower the mixture."]}, "run_times": {"this_property": ["Drawing of randomly displaced supercells: 1 s on 4 vCPUs (AMD EPYC).", "r²SCAN+U single point, 43 runs (spin-polarised): from 70 s (60 atoms, 2×2×2 k-mesh) to 11 min (100 atoms, 16 k-points) on 16 vCPUs (AMD EPYC), summing to 3.4 h.", "r²SCAN+U single point, with its SCF unconverged, 5 runs (12 k-points, spin-polarised): from 18 min (80 atoms) to 38 min (100 atoms) on 16 vCPUs (AMD EPYC), summing to 2.4 h.", "r²SCAN+U single point, 5 runs (12 k-points, spin-polarised): from 23 min (80 atoms) to 84 min (100 atoms) on 32 vCPUs, summing to 4.3 h.", "PBEsol+U single point, 6 runs (20 atoms, spin-polarised): from 7 s (36 k-points, light settings) to 26 s (256 k-points) on 4 vCPUs (AMD EPYC), summing to 83 s.", "PBEsol+U search for the lowest filling of the orbitals, 2 runs (20 atoms, spin-polarised, light settings): 5 s (18 k-points) and 35 s (8 k-points) on 4 vCPUs (AMD EPYC).", "PBEsol+U relaxation (20 atoms, 64 k-points, spin-polarised, 6 steps): 14 s on 16 vCPUs (AMD EPYC).", "PBEsol+U single point with band energies, 2 runs (20 atoms, 150 k-points, spin-polarised): 11 s (bands at 23 k-points) and 19 s (bands at 79 k-points) on 16 vCPUs (AMD EPYC).", "PBEsol+U single point with band energies (20 atoms, 150 k-points, bands at 13 k-points, spin-polarised): 20 s on 4 vCPUs (AMD EPYC).", "PBEsol+U DFPT permittivity and Born charges with their ground state (20 atoms, 150 k-points, further k-points of its own for the field's response, spin-polarised): 82 s on 16 vCPUs (AMD EPYC).", "phono3py and FourPhonon, phonon Boltzmann transport with three-phonon scattering and randomly sampled four-phonon processes, after a fit of force constants to given forces (10 atoms, 810 three-phonon q-points): 2.5 min on 16 vCPUs (AMD EPYC).", "Together these used 233 vCPU-hours."]}}